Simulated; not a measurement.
{"formula": "AgBi2", "space_group": "C2/m", "property": "electric field gradients and quadrupole couplings", "method": {"name": "r²SCAN+rVV10", "program": "dft", "known_error": "In our tests on 74 crystals, 83 quadrupole couplings of various elements lay typically 10% from the measured ones, and within 25% four times in five, though small ones can be far off."}, "notes": ["The gradients are for atoms at rest. Vzz is the tensor's principal value of largest size. A coupling is the size of eQVzz/h, for the isotope's tabulated quadrupole moment Q (Stone, IAEA, INDC(NDS)-0833, 2021, and for Bi arXiv:2503.19488). The gradients are calculated with harder PAW data than usual, which can change the gradients at elements other than Bi by about a tenth.", "Spin–orbit coupling is left out, which can move the gradients at and beside Bi. In our tests it moved some heavy elements' by next to nothing, and Bi's in Bi₂Se₃ by over half."], "caution": "Some of these results are doubtful; see the notes after them.", "values": {"sites": {"Ag": {"Vzz_1e21_V_per_m2": -3.61, "asymmetry": 0.54}, "Bi": {"Vzz_1e21_V_per_m2": -18.1, "asymmetry": 0.85, "Vzz_axis": "at 14° to its shortest bond (to Ag)", "isotope": "209Bi", "quadrupole_coupling_size_MHz": 185, "highest_NQR_line_MHz": 28.9}}}, "structure": {"cell": {"a": 4.819, "b": 4.653, "c": 7.5, "beta": 104.14}, "sites": [["Ag", "2a", 0, 0, 0], ["Bi", "4i", 0.4521, 0, 0.7102]], "relaxed_in": "r²SCAN+rVV10", "starting_structure": "a calculated one from the Alexandria database"}, "ground_state": {"method": "r²SCAN+rVV10", "program": "dft", "energy_above_hull_meV_per_atom": 132, "magnetic_order": "none"}, "notes_on_the_results": {"notes": ["By Löwdin's projections, Bi's p orbital along the axis of Vzz holds 1.16 electrons, and the two across it 1.05 each on average. These counts move charge from anions to cations, so they compare only between sites with like neighbours, and to about 0.03 electron. In our tests an imbalance of under 0.2 electron followed the gradient poorly.", "At Ag, a coarser mesh of k-points may change the gradient by up to a quarter, or by 0.04 × 10²¹ V/m² where it is small.", "Where the asymmetry is near 1, Vzz's sign and axis say little."]}, "run_times": {"this_property": ["r²SCAN+rVV10 single point with electric field gradients, 2 runs (3 atoms, 800 eV cutoff): 21 s (5,184 k-points) and 72 s (13,068 k-points) on 16 vCPUs (AMD EPYC).", "r²SCAN+rVV10 single point (3 atoms, 2,800 k-points): 14 s on 16 vCPUs (AMD EPYC).", "Together these used 29 vCPU-minutes."]}}